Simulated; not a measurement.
{"formula": "Hf3TeCl7", "space_group": "Cm", "property": "magnetic ground state among collinear orders", "method": {"name": "r²SCAN+rVV10", "program": "dft", "known_error": "On insulators without a U in our tests, it told rightly whether a magnet has a net moment or is an antiferromagnet in 124 of 135, missed measured ordered moments by 0.4 μB on average, and gave an order to 9 of 22 that really have none. Its competing phases and elements may have used any of our builds. Put on one zero, their energies agreed within 0.13 meV per atom in nine of ten, but about one magnetic run in fifty ended in another state."}, "notes": ["The moments are spins alone, and a site's is that within a sphere whose radius is about 0.4 of its atom's shortest bond.", "A label such as Hf1 counts that element's sites, in the structure's order.", "The values with spin–orbit coupling rest on a further run, with no atom moved and the spins started along c. All the others leave it out."], "caution": "Some of these results are doubtful; see the notes after them.", "structure": {"cell": {"a": 12.601, "b": 7.04, "c": 6.754, "beta": 93.63}, "sites": [["Hf", "2a", 0, 0, 0], ["Hf", "4b", 0.226, 0.2118, 0.0085], ["Te", "2a", 0.1279, 0, 0.6844], ["Cl", "2a", 0.3194, 0, 0.2605], ["Cl", "2a", 0.655, 0, 0.809], ["Cl", "2a", 0.8252, 0, 0.2186], ["Cl", "4b", 0.0716, 0.2595, 0.2201], ["Cl", "4b", 0.3909, 0.2437, 0.8172]], "relaxed_in": "r²SCAN+rVV10", "starting_structure": "a calculated one from the Alexandria database"}, "values": {"magnetic_order": "antiferromagnetic", "kind_of_order_is_decided_in_this_method": true, "net_moment_μB_per_formula_unit": 0.0, "site_moments_μB": {"Hf1": [0.03, -0.03], "Hf2": [0.22, -0.22]}, "with_spin_orbit": {"sizes_of_spin_moments_μB": {"Hf": {"from": 0.03, "to": 0.21}}}, "without_it_on_the_same_k_points": {"sizes_of_spin_moments_μB": {"Hf": {"from": 0.03, "to": 0.22}}}, "list_of_orders": [{"order": "the ground state's order (spins opposed in none of the Hf2–Hf2 pairs at 4.06 Å, all at 6.33 Å and all at 6.75 Å)", "energy_meV_per_magnetic_atom": -1.4}, {"order": "spins opposed in none of the Hf2–Hf2 pairs at 4.06 Å, all at 6.33 Å and none at 6.75 Å", "energy_meV_per_magnetic_atom": -1.4}, {"order": "spins opposed in none of the Hf2–Hf2 pairs at 4.06 Å, none at 6.33 Å and all at 6.75 Å", "energy_meV_per_magnetic_atom": -0.1}, {"order": "parallel spins", "energy_meV_per_magnetic_atom": 0}]}, "ground_state": {"method": "r²SCAN+rVV10", "program": "dft", "energy_above_hull_meV_per_atom": 32}, "notes_on_the_results": {"notes": ["By their coarse meshes of k-points, the list's energies can be several meV off.", "Spins are parallel out to 4.06 Å, and opposed in all of the Hf2–Hf2 pairs at 6.32 Å and in all at 6.75 Å.", "This is the lowest state found from 18 collinear starts. The list's distances and energies, per magnetic atom, are from rougher runs with fewer k-points, on the structure relaxed from parallel spins. With the two compared states relaxed and with the full k-points, this state lies 1.4 meV per magnetic atom below parallel spins. The list leaves out further states, from +0.1 up. The atoms that count as magnetic here are 2/3 of the Hf.", "In r²SCAN+rVV10, a gap as narrow as this crystal's is often half the real one, or less."]}}